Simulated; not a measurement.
{"formula": "NdRhIn5", "space_group": "P4/mmm", "property": "vacancy", "of": {"defect": "Rh vacancy", "charge": 0}, "method": {"name": "r²SCAN supercell, relaxed in a fixed cell", "program": "our DFT code", "known_error": "In 25 pure metals the vacancy's energy was 0.3 eV from the measured one on average and up to 1.1 eV off; no alloy or metallic compound was checked, and of magnetic compounds only two oxides, whose O vacancies were 0.3 and 0.9 eV too high."}, "notes": ["It is in a supercell of 56 atoms that repeats every 12.0 Å.", "The 4f electrons of Nd are held in the core, so their moments are left out, and their number can't change beside a vacancy.", "In the compound the chemical potential of Rh is at most its element's, and wherever it is lower, the vacancy costs less by as much.", "The remaining notes are on the crystal's structure and ground state.", "Nd is calculated as trivalent, with its 4f electrons held in the core, so their moment and levels are left out. Its PAW file is pslibrary's, regenerated with an added f projector that was set by agreement with VASP."], "structure": {"cell": {"a": 4.659, "c": 7.569}, "sites": [["Nd", "1a", 0, 0, 0], ["Rh", "1b", 0, 0, 0.5], ["In", "1c", 0.5, 0.5, 0], ["In", "4i", 0, 0.5, 0.3057]], "relaxed_in": "r²SCAN", "starting_structure": "a calculated one from the Materials Project"}, "values": {"formation_energy_with_its_atom_put_in_its_element_eV": 2.1, "the_same_with_no_atom_moved_eV": 2.21, "element_as": "fcc Rh (space group Fm-3m)", "change_of_net_moment_without_4f_moments_muB": 0.0}, "ground_state": {"method": "r²SCAN", "program": "our DFT code", "energy_above_hull_meV_per_atom": 0, "magnetic_order_without_4f_moments": "none"}, "notes_on_the_results": {"notes": ["Relaxing moves the nearest atoms: 8 In by 0.07 Å inwards.", "A learned potential (PET-OMat) gave DFT its first guess, and found no other low minimum by pushing the atoms around this vacancy."]}, "run_times": {"this_property": ["The learned potential PET-OMat, relaxations of a supercell with a vacancy (55 atoms, 1 defect position): 30 s on 16 vCPUs (AMD EPYC).", "Our DFT code, r²SCAN relaxation in a fixed cell, 2 runs (16 k-points, 4 steps): 28 s (55 atoms) and 31 s (56 atoms) on 16 vCPUs (AMD EPYC).", "Our DFT code, r²SCAN single point, 4 runs (55 atoms): from 19 s (16 k-points) to 55 s (5×5×5 k-mesh) on 16 vCPUs (AMD EPYC), summing to 2.4 min.", "Our DFT code, r²SCAN single point, 2 runs (7 atoms): 5 s (128 k-points) and 11 s (1,000 k-points) on 4 vCPUs (AMD EPYC).", "Together these used 64 vCPU-minutes.", "Its runs, timed or not, include those on the perfect crystal, but not any shared ones behind its element's energy."]}}